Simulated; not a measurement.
{"formula": "SrPtZn", "space_group": "Pnma", "property": "optical response and colour of a metal", "method": {"name": "r²SCAN", "program": "dft", "known_error": "In our tests on 21 metals, its reflectance near 633 nm missed the measured one by 4 percentage points in the median, but by 19 to 28 in copper, TiN and AuAl₂, and in an earlier test by 38 in VN."}, "notes": ["The spectrum is that of independent particles, without local fields or spin–orbit coupling. The free electrons' damping isn't calculated, but taken as 0.1 eV. The transitions between bands are smeared by 0.1 eV, and their lifetimes, which would smooth peaks and dips, are left out.", "A reflectance is a flat surface's at normal incidence, and the colour is that of its mirror reflection in daylight. They and ε are means over polarisations. The film is free-standing and has that mean ε, and the sunlight is AM1.5G. The sphere is far smaller than the wavelength, and a value for a range is a mean over photon energy. The dip is the lowest clear local minimum from 390 to 750 nm, and its place is only rough.", "The lowest plasmon is taken as the first energy at which ε₁ rises through zero with an ε₂ under 2, or under 5 if that zero is sharp. The strongest peak of energy loss can lie far higher."], "structure": {"cell": {"a": 7.448, "b": 4.502, "c": 7.785}, "sites": [["Sr", "4c", 0.0085, 0.25, 0.1935], ["Pt", "4c", 0.2978, 0.25, 0.903], ["Zn", "4c", 0.1652, 0.25, 0.5794]], "relaxed_in": "r²SCAN", "starting_structure": "a calculated one from the Materials Cloud three-dimensional crystals database, as copied in the data set Massive Atomic Diversity"}, "values": {"unscreened_plasma_energy_of_free_electrons_eV": 4.22, "least_unscreened_plasma_energy_over_polarisations_eV": 3.74, "polarisation_of_plasmon_and_onset": "along b", "lowest_plasmon_eV": 6.85, "interband_onset_eV": null, "reflectance_percent": {"450 nm": 47, "550 nm": 57, "633 nm": 51, "650 nm": 50}, "permittivity_at_633_nm": {"ε1": 2.2, "ε2": 19}, "dip_in_reflectance": {"wavelength_nm": 420, "reflectance_percent": 44}, "interband_ε2": {"0.5 eV": 24, "0.75 eV": 35, "1 eV": 26, "1.25 eV": 20, "1.5 eV": 17, "2 eV": 19, "3 eV": 11, "5 eV": 3.6}, "colour_CIELAB": {"L*": 79, "a*": -7, "b*": 7, "C*": 10}, "sunlight_absorbed_by_an_opaque_piece_percent": 44, "daylight_through_a_10_nm_film_percent": 26, "width_of_hyperbolic_range_eV": 0.0, "absorption_of_a_small_sphere_in_water_um2_per_um3": {"400 to 700 nm": 20, "700 to 1350 nm": 7.2}, "mean_interband_ε2_from_800_to_2500_nm": 25}, "ground_state": {"method": "r²SCAN", "program": "dft", "energy_above_hull_meV_per_atom": 6, "magnetic_order": "none"}, "notes_on_the_results": {"notes": ["The free electrons' plasma energy is 4.22 eV (3.7 along a, 4.8 along b and 4.1 along c). The plasmon is given for light polarised along b, where the crystal conducts best. That polarisation's ε₁ first rises through zero at 1.74 eV, but with an ε₂ of 15 that is too damped to count as a plasmon. The lowest zero that is sharp, or has little loss, is the plasmon at 6.85 eV. By axis, the lowest plasmons are: none under 8 eV (a zero at 1.24 eV is too damped) along a, 6.85 eV (a zero at 1.74 eV is too damped) along b and 7.20 eV (a zero at 0.61 eV is too damped) along c.", "Up to 8 eV, the mean ε₂ of the transitions between bands has local peaks of 35 at 0.8 eV and 20 at 2.1 eV. For light polarised along b, the ε₂ of the transitions between bands is already over 1 at 0.3 eV, the lowest energy that is looked at, so no onset is given. A clear window, in which it stays under 1 just above the plasmon, is looked for only where the plasmon lies under 5 eV.", "At 633 nm, depending on the polarisation, it reflects 46% along a, 52% along b and 54% along c, a contrast of 8 points.", "The absorption of a small sphere of it in water has no strong, clear peak between 0.5 and 5 eV, but rises to 147 μm² per μm³ by 5 eV. The sphere's plasmon needs ε₁ near −3.5 and a small ε₂.", "From 2.00 eV to 2.72 eV, ε₁ is negative for one polarisation and positive for another, and that is the widest of several such stretches. But to count as hyperbolic it has to be larger in size than ε₂ in both, and no such range is 0.05 eV wide. Within that stretch it comes nearest at 2.48 eV, where ε is 2.5 + 14i along a, −5.0 + 10i along b and −9.4 + 11i along c.", "The remaining notes are on the crystal's structure and ground state.", "The crystal lies 6 meV per atom above another structure of this formula, one from Alexandria in space group P6_3/mmc."]}, "run_times": {"this_property": ["r²SCAN single point with independent-particle optics (12 atoms, 224 k-points, 114 empty bands): 55 min on 4 vCPUs (AMD EPYC)."]}}